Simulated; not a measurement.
{"formula": "KCuHfTeSe2", "space_group": "P2_1/m", "property": "orbital make-up of the electronic states", "method": {"name": "r²SCAN+rVV10, with Löwdin's projections of the states", "program": "our DFT code", "known_error": "In our tests on 61 crystals, our DFT code and VASP agreed within 0.05 eV on a centre and 1 point on a share nine times in ten, but another choice of orbitals often changes a share by 10 to 60% of itself, and typically moves a centre by 0.1 eV, or by 0.3 for an early metal's d and 0.7 for a metal's p."}, "notes": ["Our DFT code projects the states on free atoms' orbitals, made orthogonal by Löwdin's method, and our own script averages over energy, so counts and shares are approximate.", "A shell's centre is the mean energy of the middle 80% of its filled states, over all its element's atoms, and its marks are the means around their 10% and 90% points. Its count includes its share of the bonds, so a formally empty shell has one too.", "Densities of states are of both spins, and are converged to about 5%, except beside narrow peaks and in dips. Those at the Fermi level are averaged over about 0.1 eV, so beside a steep edge they take in its tail.", "The empty d shell of K isn't projected on, though those of Ca, Sr and Ba are. So the other atoms' figures take in part of that weight, and can read up to about a fifth higher than they would beside one of those three.", "The rest of the states lies in shells that aren't named, such as most elements' outer s, or in no orbital, as between the atoms. Most metals' empty p shells aren't projected on, so their neighbours' counts and shares take in part of that weight.", "These states are calculated without spin–orbit coupling, which would split Hf 5d, Se 4p and Te 5p.", "The remaining notes are on the crystal's structure and ground state.", "r²SCAN+rVV10 puts Cu's and Ag's filled d levels too high, so such a compound's gap is typically 0.6 to 1.1 eV too narrow, and can close."], "structure": {"cell": {"a": 8.564, "b": 3.932, "c": 9.783, "beta": 110.73}, "sites": [["K", "2e", 0.2842, 0.25, 0.2647], ["Cu", "2e", 0.4185, 0.25, 0.9048], ["Hf", "2e", 0.8166, 0.25, 0.3391], ["Te", "2e", 0.7492, 0.25, 0.037], ["Se", "2e", 0.3884, 0.25, 0.6463], ["Se", "2e", 0.9554, 0.25, 0.6365]], "relaxed_in": "r²SCAN+rVV10", "starting_structure": "a calculated one from the Open Quantum Materials Database"}, "values": {"filled_shells": {"K 3p": {"electrons_per_atom": 6.0, "centre_eV": -14.95, "lower_mark_eV": -15.1, "upper_mark_eV": -14.6}, "Cu 3d": {"electrons_per_atom": 9.8, "centre_eV": -2.99, "lower_mark_eV": -4.2, "upper_mark_eV": -1.7}, "Hf 5d": {"electrons_per_atom": 2.7, "centre_eV": null, "lower_mark_eV": null, "upper_mark_eV": -1.8}, "Te 5s": {"electrons_per_atom": 1.8, "centre_eV": -11.84, "lower_mark_eV": -12.3, "upper_mark_eV": -8.3}, "Te 5p": {"electrons_per_atom": 4.7, "centre_eV": -3.29, "lower_mark_eV": -5.4, "upper_mark_eV": -1.2}, "Se 4p": {"electrons_per_atom": 4.8, "centre_eV": -3.85, "lower_mark_eV": -5.5, "upper_mark_eV": -2.0}}, "states_at_the_fermi_level_per_eV_per_atom": 0.071, "mean_states_per_eV_per_atom_in_ranges_from_the_fermi_level": {"−1.5 to 0 eV": 0.2, "−0.3 to 0 eV": 0.077, "0 to 0.3 eV": 0.084, "0 to 1.5 eV": 0.34}, "shares_at_the_fermi_level_percent": {"Hf 5d": 47, "Te 5p": 27, "Cu 3d": 11, "Se 4p": 6, "the rest": 8}, "states_at_the_fermi_level_per_eV_per_atom_of_its_element": {"Cu 3d": 0.047, "Hf 5d": 0.2, "Te 5s": 0.0, "Te 5p": 0.12, "Se 4p": 0.014}}, "ground_state": {"method": "r²SCAN+rVV10", "program": "our DFT code", "energy_above_hull_meV_per_atom": 0, "magnetic_order": "none"}, "notes_on_the_results": {"notes": ["Part of Hf 5d lies far down, among the s bands, which pull its lower mark down to −10.9 eV, and can pull its centre too, which comes out at −4.33 eV, so neither is given as a value.", "Energies are from the Fermi level, and states are counted down to −12 eV, or −17 for K 3p, Hf 5d, Te 5s, Te 5p and Se 4p. A shell may have gaps between its marks, so its centre is a mean and needn't be a level. Weight in a distant band can pull a mark far out, and the centre too.", "Within 1.5 eV of the Fermi level the density of states, per eV and atom and averaged over about 0.1 eV, is highest (0.91) at the upper end of that range. Within 1.5 eV of the Fermi level it is lowest (0.058) at −0.05 eV."]}, "run_times": {"this_property": ["Our DFT code, r²SCAN+rVV10 single point with density of states (12 atoms, 180 k-points, 952-point k-mesh for the density of states): 63 s on 16 vCPUs (Intel Xeon)."]}}